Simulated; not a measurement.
{"defect": "S in place of N", "passivant": "H", "place": "4.1 Å into the Al₀.₂₅Ga₀.₇₅N from interface 1, the Ga face, (0001), of Al₀.₂₅Ga₀.₇₅N under Al₂O₃", "stack": "Al₂O₃ on Al₀.₂₅Ga₀.₇₅N(0001)", "series": ["H beside an impurity on one N site of Al₀.₂₅Ga₀.₇₅N (at N92) in a stack of Al₂O₃ on Al₀.₂₅Ga₀.₇₅N(0001), by the impurity"], "model": "The clean cell has 285 atoms and is 11.5 × 11.5 Å in the plane. It repeats 13 Å of Al₀.₂₅Ga₀.₇₅N and 11 Å of amorphous Al₂O₃, with no vacuum. The cell is a periodic stack of 13 Å of Al₀.₂₅Ga₀.₇₅N(0001), at GaN's r²SCAN lattice in the plane, and 11 Å of amorphous Al₂O₃, of about 3.2 g/cm³. The alloy's Al atoms lie at random, while its band edges are those of an ordered crystal. The channel's two faces have 12 N–Al, 10 Ga–O, 4 Al–O, 3 N–H and 1 Ga–H bonds. The film has just enough oxygen to close every shell. The learned potentials NEP89 and PET-MAD melted the film and cooled it over about 110 ps, with restraints that kept the faces' chosen bonds, the layers and a small dipole, and hindered its crystallising. It was chosen from several such quenches for a clean gap and a weak field in the channel, in r²SCAN, as Al₂O₃ on GaN(0001), whose elements were then changed. r²SCAN made and undid 24 defects in it, to let it settle, and relaxed its atoms and its period. A real interface has many local structures, and this is only one model. The disorder of so small a cell leaves a built-in field of about 0.6 V/nm in the film, in HSE06, which shifts its levels with depth. The Al₂O₃ has partly ordered, following the crystal, with its O in five planes, so it is no true glass, though its band edges are taken as the glass's.", "method": "Plane-wave PAW DFT in our DFT code, with waves that fade out about a cutoff of 510 eV and end at 561, the one k-point (¼, ¼, ¼) and 0.01 eV of Gaussian smearing. The meta-GGA r²SCAN and the screened hybrid HSE06 each relaxed all the atoms, at a fixed lattice. The learned potential PET-MAD, which knows no charge, relaxed 52 starts of the bare defect and 84 with the passivant, and proposed their forms. Rough neutral single points, and then the relaxed states' orbitals, suggested which charges could be stable with the Fermi level between about -0.3 and 4.0 eV on HSE06's scale below. No charge past ±4 was tried, nor past ±2 in a cell that differs from the clean one only by an O atom or an added H. r²SCAN relaxed the likeliest forms, and any that were built by rule, with the charge +3, +2, +1 or 0 when bare and +2, +1 or 0 with the passivant. In each charge that the bare defect or the passivated one held, it also relaxed any new form among the lowest two that another learned potential found from those forms and 32 or more distortions. For the bare and the passivated defect that search had two rounds, whose starts and forms are counted together, repeats included. The second had more and other distortions, and handed up to twice as many forms to r²SCAN. HSE06 relaxed the lowest of them, and further starts. Each charge's lowest state was then solved again with a free spin and a search for lower electronic states. A charge counts only if it stays at the defect, and its periodic images are removed by this study's own solution of Komsa and Pasquarello's model for layered dielectrics. The single points are only of the charges that HSE06 holds. So small a cell can't show a shallow level. A layer's band edges are calculated apart, in the same functional on a k-mesh, and lined up by the potential at its inner atoms. They are the bulk material's, and lack a thin layer's confinement, though a monolayer's are those of the lone sheet. A crystal's have r²SCAN's shift from spin–orbit coupling, which nothing else has, and a glass's lie in the tails of its bands. No energy has vibrations or temperature.", "known_errors": "Against 10 measured activation energies of H₂'s reaction with dangling bonds and of the H's loss, with zero-point terms, HSE06 was 0.35 eV off on average (16% of their size). That missed our marks, but beat predicting no change between like cases. The others' mean misses were: HISS 0.36 eV (17%), r²SCAN 0.39 eV (18%). At the Si and Ge of a channel, its barriers counted from H₂ in the gas were on average 0.33 eV too low (21%), and its energies to free an H atom 0.48 eV too high (18%). Some of the measured barriers count from H₂ dissolved in the oxide, which could move that first error by 0.1 eV (6%) either way. Those are all in Si, SiGe, SiC or SiO₂, and no other material's, passivant's or step's energy was checked. r²SCAN's anharmonic X–H stretches were on average 2.6% from 12 measured ones, some of them on free surfaces. That failed our check, as it did no better between like cases than predicting no change. Against 10 measured levels of dangling bonds at Si and SiC under SiO₂, HSE06 was 0.58 eV off on average (28% of the gap). That failed our check, as it did no better between like cases than predicting no change. On Si its +1/0 levels were on average 0.31 eV too low (28%), and its 0/−1 levels 0.13 eV too high (12%). On SiC those of a C adatom over a second-layer C, which may not be the measured centre, were 2.01 eV too high (62%). On the hollow site, which was tried afterwards, its +1/0 level was 0.43 eV too low (13%), and its 0/−1 level 0.92 eV too high (28%). Against 46 measured levels of main-group defects in bulk crystals, placed in the middle of such stacks' channels, HSE06 gave a value for 43, and was 0.13 eV off on average (7% of the gap). That missed our marks, but beat predicting no change between like cases. Against 24 measured levels of transition metals placed likewise, HSE06 was 0.18 eV off on average (13% of the gap). That passed our check. Against 9 measured levels in insulators, which are less surely assigned, HSE06 gave a value for 7, and was 0.54 eV off on average (8% of the insulator's calculated gap), mostly too low. That missed our marks, but beat predicting no change between like cases. Against 36 measured valence offsets at insulators, HSE06 was 0.73 eV off on average (36% of their size), mostly too low. That missed our marks, but beat predicting no change between like cases. HSE06's isotropic hyperfine couplings were a median of 22% from 9 measured ones. That missed our marks, but beat predicting no change between like cases. This stack's HSE06 barrier for holes from Al₀.₂₅Ga₀.₇₅N into amorphous Al₂O₃, at its (0001) face, is 0.77 eV (77%) under the median of 2 laboratories' measurements. This stack's HSE06 barrier for electrons from Al₀.₂₅Ga₀.₇₅N into amorphous Al₂O₃, at its (0001) face, is 0.64 eV (30%) under one laboratory's measurement. A 4×4 k-mesh moved r²SCAN's formation energies of seven defects by up to 0.03 eV (about 1%) in a stack on Si that is 12 Å wide, and a Si vacancy's by 0.18 eV (about 5%) in one of 11 Å. The search for forms had one round unless the method says two, and it can miss a lower one, above all in a glass. After one round, a harder search put some charge over 0.1 eV lower in r²SCAN in 18 of 70 random defects, by 0.55 eV on average (19% of those formation energies) and up to 1.3. After two, a third round did so in 8 of 50 others, by 0.47 eV on average (23% of those formation energies) and up to 1.0. A state with fewer than two unpaired electrons had our DFT code's light search for lower electronic states, and its standard one lowered none of 180 such states. In 139 defects, VASP's r²SCAN levels on the same structures differed by 0.02 eV on average (0.8% of the first layer's HSE06 gap). In 73 cases drawn at random, a wider search from another seed found a passivated form over 0.1 eV lower in r²SCAN for 21, by up to 3.44 eV (74% of its binding energy). In 69 cases, VASP's r²SCAN binding energy on the same structures differed by 0.03 eV on average (0.5%).", "notes": ["The lone interstitial: In HSE06's charge +1 it brings the new bonds Ga46–H286 and N61–H286. In HSE06's charge −1 it brings the new bonds Al47–H286, Ga48–H286 and Ga52–H286.", "Bare: None of the other charges that were tried gave HSE06 a deep level in that range. This cell can't show a shallow level."], "conventions": "Edges, levels and orbitals count from each functional's own valence edge of Al₀.₂₅Ga₀.₇₅N, where that layer comes nearest to the bare defect, though a lone interstitial inside that layer counts from the edge at its own place. A built-in field makes that edge vary with depth, which moves any energy that changes the charge. A binding energy is what it takes to remove the passivant, and a reaction energy is negative where passivation gives energy off. An energy at an edge or at mid-gap has the Fermi level there in Al₀.₂₅Ga₀.₇₅N, and each defect in its lowest held charge. Atoms keep their numbers in the clean stack, added ones follow those, and z runs across the layers. Each near atom is at its periodic image nearest the defect, so a bond may cross the cell's edge. An IAO charge is an atom's charge in our DFT code's intrinsic atomic orbitals.", "band_edges_eV": {"HSE06": {"Al₀.₂₅Ga₀.₇₅N": {"valence": 0.0, "conduction": 3.71}, "amorphous Al₂O₃": {"valence": -0.21, "conduction": 5.23}}, "HISS": {"Al₀.₂₅Ga₀.₇₅N": {"valence": 0.0, "conduction": 4.6}, "amorphous Al₂O₃": {"valence": -0.44, "conduction": 6.07}}, "TASK": {"Al₀.₂₅Ga₀.₇₅N": {"valence": 0.0, "conduction": 3.67}, "amorphous Al₂O₃": {"valence": -0.05, "conduction": 6.07}}, "r²SCAN": {"Al₀.₂₅Ga₀.₇₅N": {"valence": 0.0, "conduction": 2.89}, "amorphous Al₂O₃": {"valence": 0.04, "conduction": 4.41}}, "G₀W₀ from HSE06, in the bulk crystal, on HSE06's scale, with no like correction to the defect's levels": {"known_error": "G₀W₀'s edges aren't shown to be better than the hybrids'. It has no vertex terms or vibrations, its gap of Si is 1.41 eV, or 26% over the 1.12 measured at room temperature, and a start from r²SCAN made seven crystals' gaps 6 to 15% narrower.", "Al₀.₂₅Ga₀.₇₅N": {"valence": -0.83, "conduction": 3.65}}}, "binding_energy_eV": {"against a free H atom": {"with both in charge +1": {"HSE06": -0.6, "HISS": -0.62, "r²SCAN": -0.47}, "at the valence edge": {"HSE06": 2.91, "HISS": 3.34, "r²SCAN": 2.38}, "at mid-gap": {"HSE06": 1.05, "HISS": 1.04, "r²SCAN": 0.93}, "at the conduction edge": {"HSE06": 1.38, "HISS": 1.72, "r²SCAN": 1.22}}, "against interstitial H, as found at one place 5.0 Å into the Al₀.₂₅Ga₀.₇₅N": {"at the valence edge, where HSE06 gives that the charge +1": {"HSE06": -0.14, "r²SCAN": -0.14}, "at mid-gap, where HSE06 gives that the charge +1": {"HSE06": -0.14, "r²SCAN": -0.14}, "at the conduction edge, where HSE06 gives that the charge −1": {"HSE06": 0.42, "r²SCAN": 0.41}}}, "reaction_energy_at_mid-gap_eV": {"exchanging atoms with H₂ molecules": {"HSE06": 1.22, "HISS": 1.22, "r²SCAN": 1.4}}, "effect on the gap of Al₀.₂₅Ga₀.₇₅N": {"bare, it has the charge +1 across the gap, as a fixed charge or an ionised donor; with the passivant, it has a deep level in the gap": ["HSE06", "HISS", "TASK", "r²SCAN"]}, "lowest_held_charges_as_the_Fermi_level_rises_through_that_gap": {"bare": {"HSE06": ["+1"], "HISS": ["+1"], "TASK": ["+1"], "r²SCAN": ["+1"]}, "passivated": {"HSE06": ["+2", "0"], "HISS": ["+2", "0"], "TASK": ["+2", "0"], "r²SCAN": ["+2", "0"]}}, "charge_transition_levels_eV": {"bare": "No deep level was found.", "passivated": {"+2/+1, which are never the lowest together in HSE06": {"HSE06": 3.5, "HISS": 3.95, "TASK": 3.25, "r²SCAN": 2.85}, "+2/0": {"HSE06": 2.62, "HISS": 3.1, "TASK": 2.17, "r²SCAN": 2.02}, "+1/0, which are never the lowest together in HSE06": {"HSE06": 1.74, "HISS": 2.26, "TASK": 1.09, "r²SCAN": 1.2}}}, "agreement_of_the_functionals": {"spread_of_the_binding_energy_at_mid-gap": "0.12 eV, or 11% of HSE06's binding energy", "all_give_the_reaction_with_the_elements_one_sign": true}, "bare_at_mid-gap_in_HSE06": [{"charge": "+1", "net_spin_moment_mu_B": 0, "atoms": [{"atom": "S286", "bonds_angstrom": {"Al108": 2.232, "Al106": 2.249, "Ga107": 2.259, "Ga77": 2.297}, "bond_angles_degrees": [107.7, 108.4, 108.7, 108.7, 111.3, 112.0], "iao_charge": -0.2}], "new_bonds_angstrom": {"Ga77–S286": 2.3, "Al106–S286": 2.25, "Ga107–S286": 2.26, "Al108–S286": 2.23}, "largest_move_of_a_host_atom_angstrom": {"within 5 Å": 0.36, "beyond": 0.04}, "included_correction_for_periodic_images_eV": 0.1}], "passivated_in_HSE06": [{"charge": "+2", "net_spin_moment_mu_B": 0, "atoms": [{"atom": "S286", "bonds_angstrom": {"Al108": 2.243, "Al106": 2.251, "Ga107": 2.267, "Ga77": 2.3}, "bond_angles_degrees": [107.7, 107.7, 108.0, 108.8, 109.0, 115.3], "iao_charge": -0.2}, {"atom": "H287", "bonds_angstrom": {"N91": 1.01}, "iao_charge": 0.25}, {"atom": "Ga76", "bonds_angstrom": {"N75": 1.873, "N65": 1.886, "N61": 1.894}, "bond_angles_degrees": [119.1, 119.3, 121.5], "iao_charge": 0.87, "iao_charge_in_the_clean_stack": 0.85}, {"atom": "N91", "bonds_angstrom": {"H287": 1.01, "Al106": 1.865, "Ga120": 1.957, "Ga110": 1.974}, "bond_angles_degrees": [98.4, 101.0, 105.7, 114.3, 115.0, 121.7], "iao_charge": -0.85, "iao_charge_in_the_clean_stack": -0.91}], "new_bonds_angstrom": {"Ga77–S286": 2.3, "N91–H287": 1.01, "Al106–S286": 2.25, "Ga107–S286": 2.27, "Al108–S286": 2.24}, "broken_bonds_angstrom": {"Ga76–N91": 2.95}, "largest_move_of_a_host_atom_angstrom": {"within 5 Å": 0.74, "beyond": 0.09}, "included_correction_for_periodic_images_eV": 0.37, "near_atoms_angstrom": {"S286": [0.2, 0.84, -0.63], "Al106": [-1.79, 0.33, 0.28], "Ga107": [1.76, -0.63, 0.12], "N91": [-1.91, -1.43, -0.33], "H287": [-1.69, -1.26, -1.3], "N122": [1.55, -0.48, 2.03], "N98": [1.18, -2.28, -0.69], "N121": [-1.57, 0.34, 2.13], "Ga137": [0.26, 0.89, 2.61], "Ga110": [-0.54, -2.78, 0.13], "Al108": [0.81, 2.88, 0.07], "Ga77": [0.27, 0.83, -2.93], "N103": [-2.87, 1.55, -0.64], "N125": [-0.54, -2.79, 2.06], "N61": [-1.56, 0.38, -3.31], "Al143": [1.17, -2.25, 2.67], "Ga136": [-1.91, -1.57, 2.76], "N93": [-0.6, 3.92, -0.58], "N96": [2.47, 3.17, -0.69], "Ga76": [-1.97, -1.47, -3.28], "Ga120": [-3.75, -2.0, 0.02], "N65": [-0.56, -2.72, -3.22], "N63": [0.71, 2.65, -3.28], "N75": [-3.76, -2.01, -3.24]}}, {"charge": "+1", "net_spin_moment_mu_B": 1, "atoms": [{"atom": "S286", "bonds_angstrom": {"Al108": 2.24, "Al106": 2.244, "Ga107": 2.266, "Ga77": 2.305}, "bond_angles_degrees": [106.9, 107.3, 107.9, 109.2, 112.1, 113.1], "iao_charge": -0.2}, {"atom": "H287", "bonds_angstrom": {"N91": 1.058, "Ga110": 1.804}, "bond_angles_degrees": [172.1], "iao_charge": 0.2}, {"atom": "Ga110", "bonds_angstrom": {"H287": 1.804, "N94": 1.938, "N125": 1.947, "N98": 1.969}, "bond_angles_degrees": [100.9, 102.1, 105.9, 111.0, 115.0, 119.2], "iao_charge": 0.59, "iao_charge_in_the_clean_stack": 0.85}, {"atom": "N91", "bonds_angstrom": {"H287": 1.058, "Al106": 1.83, "Ga120": 1.906, "Ga76": 1.933}, "bond_angles_degrees": [95.8, 99.8, 100.5, 109.9, 117.1, 126.2], "iao_charge": -0.89, "iao_charge_in_the_clean_stack": -0.91}], "new_bonds_angstrom": {"Ga77–S286": 2.31, "N91–H287": 1.06, "Al106–S286": 2.24, "Ga107–S286": 2.27, "Al108–S286": 2.24, "Ga110–H287": 1.8}, "broken_bonds_angstrom": {"N91–Ga110": 2.86}, "largest_move_of_a_host_atom_angstrom": {"within 5 Å": 0.54, "beyond": 0.09}, "hirshfeld_spins": {"Ga110": 0.32, "N91": 0.17, "H287": 0.08, "N125": 0.07}, "hyperfine_couplings_MHz": [{"atom": "Ga110", "isotope": "Ga-69", "isotropic": 2109.1, "principal_values": [2001.1, 2001.6, 2324.6]}, {"atom": "H287", "isotope": "H-1", "isotropic": -50.2, "principal_values": [-92.4, -91.7, 33.6]}, {"atom": "N91", "isotope": "N-14", "isotropic": 65.5, "principal_values": [55.6, 55.7, 85.2]}, {"atom": "N125", "isotope": "N-14", "isotropic": 39.0, "principal_values": [35.4, 35.7, 45.9]}], "localised_orbitals": [{"eV": 2.49, "spin": "up", "filling": 1.0, "share_on_the_near_atoms": 0.86, "largest_shares": {"H287": 0.23, "Ga110": 0.21, "N91": 0.14, "N125": 0.08}}], "included_correction_for_periodic_images_eV": 0.09}, {"charge": "0", "net_spin_moment_mu_B": 0, "atoms": [{"atom": "S286", "bonds_angstrom": {"Al108": 2.197, "Ga77": 2.254, "Al106": 2.262, "Ga107": 2.267}, "bond_angles_degrees": [96.5, 109.0, 110.0, 112.5, 113.4, 114.0], "iao_charge": -0.2}, {"atom": "H287", "bonds_angstrom": {"Ga110": 1.783, "Al106": 1.824}, "bond_angles_degrees": [107.6], "iao_charge": -0.28}], "new_bonds_angstrom": {"Ga77–S286": 2.25, "Al106–S286": 2.26, "Al106–H287": 1.82, "Ga107–S286": 2.27, "Al108–S286": 2.2, "Ga110–H287": 1.78}, "largest_move_of_a_host_atom_angstrom": {"within 5 Å": 0.4, "beyond": 0.06}, "localised_orbitals": [{"eV": 1.06, "spin": "both", "filling": 1.0, "share_on_the_near_atoms": 0.82, "largest_shares": {"H287": 0.36, "N91": 0.11, "S286": 0.07, "N125": 0.06}}], "included_correction_for_periodic_images_eV": 0.0}], "hydrogen's_vibrations_in_r²SCAN": {"charge": "+2", "stretches_with_only_that_bond's_atoms_moving_per_cm": [{"bond": "N91–H287", "length_angstrom": 1.013, "with_H": {"harmonic": 3509, "anharmonic_fundamental": 3363}, "with_D": {"harmonic": 2564, "anharmonic_fundamental": 2485}}], "harmonic_modes_of_its_H_with_all_other_atoms_held_per_cm": [678, 694, 3409], "their_zero_point_energy_eV": {"H": 0.296, "D": 0.21}}, "higher_forms_with_the_passivant": {"charge +2": {"HSE06": [{"eV_higher": 0.03, "net_spin_moment_mu_B": 0, "new_bonds_angstrom": {"Ga77–S286": 2.34, "Al106–S286": 2.25, "Ga107–S286": 2.26, "Al108–S286": 2.23, "N123–H287": 1.04}}], "r²SCAN": [{"eV_higher": 0.04, "net_spin_moment_mu_B": 0, "new_bonds_angstrom": {"Ga77–S286": 2.33, "Al106–S286": 2.25, "Ga107–S286": 2.26, "Al108–S286": 2.23, "N123–H287": 1.04}}, {"eV_higher": 0.08, "net_spin_moment_mu_B": 0, "new_bonds_angstrom": {"N38–Al83": 2.12, "Ga77–S286": 2.29, "N98–H287": 1.01, "Al106–S286": 2.26, "Ga107–S286": 2.25, "Al108–S286": 2.24}, "broken_bonds_angstrom": {"Al83–N98": 3.09}}, {"eV_higher": 0.21, "net_spin_moment_mu_B": 0, "new_bonds_angstrom": {"Ga77–S286": 2.31, "N98–H287": 1.02, "Al106–S286": 2.25, "Ga107–S286": 2.25, "Al108–S286": 2.24, "Ga110–H287": 1.92}, "broken_bonds_angstrom": {"N98–Ga110": 2.73}}, {"eV_higher": 0.25, "net_spin_moment_mu_B": 0, "new_bonds_angstrom": {"Ga77–S286": 2.31, "N91–H287": 1.03, "Al106–S286": 2.25, "Ga107–S286": 2.26, "Al108–S286": 2.25, "Ga120–H287": 1.92}}, {"eV_higher": 0.3, "net_spin_moment_mu_B": 0, "new_bonds_angstrom": {"Ga77–S286": 2.31, "N103–H287": 1.02, "Al106–S286": 2.25, "Ga107–S286": 2.27, "Al108–S286": 2.24, "Ga118–H287": 1.93}, "broken_bonds_angstrom": {"N103–Ga118": 2.71}}, {"eV_higher": 0.33, "net_spin_moment_mu_B": 0, "new_bonds_angstrom": {"N61–H287": 1.03, "Ga77–S286": 2.35, "Al106–S286": 2.28, "Ga107–S286": 2.27, "Al108–S286": 2.24}}]}, "charge +1": {"HSE06": [{"eV_higher": 0.06, "net_spin_moment_mu_B": 1, "new_bonds_angstrom": {"Ga77–S286": 2.29, "Al106–S286": 2.26, "Ga107–S286": 2.27, "Al108–S286": 2.23}}], "r²SCAN": [{"eV_higher": 0.04, "net_spin_moment_mu_B": 1, "new_bonds_angstrom": {"Ga76–H287": 1.79, "Ga77–S286": 2.31, "N91–H287": 1.07, "Al106–S286": 2.25, "Ga107–S286": 2.26, "Al108–S286": 2.24}, "broken_bonds_angstrom": {"Ga76–N91": 2.85}}]}, "charge 0": {"HSE06": [{"eV_higher": 0.03, "net_spin_moment_mu_B": 0, "new_bonds_angstrom": {"Ga76–H287": 1.85, "Ga77–S286": 2.31, "Ga77–H287": 1.9, "Al83–H287": 1.76, "Al106–S286": 2.25, "Ga107–S286": 2.26, "Al108–S286": 2.19}}], "r²SCAN": [{"eV_higher": 0.04, "net_spin_moment_mu_B": 0, "new_bonds_angstrom": {"Ga76–H287": 1.84, "Ga77–S286": 2.31, "Ga77–H287": 1.89, "Al83–H287": 1.76, "Al106–S286": 2.25, "Ga107–S286": 2.26, "Al108–S286": 2.19}}, {"eV_higher": 0.09, "net_spin_moment_mu_B": 0, "new_bonds_angstrom": {"Ga76–H287": 1.8, "Ga77–S286": 2.31, "Ga84–H287": 1.89, "Al88–H287": 1.75, "Al106–S286": 2.26, "Ga107–S286": 2.25, "Al108–S286": 2.23}}, {"eV_higher": 1.93, "net_spin_moment_mu_B": 0, "new_bonds_angstrom": {"Ga77–S286": 2.29, "N91–H287": 1.13, "Al106–S286": 2.24, "Ga107–S286": 2.27, "Al108–S286": 2.24, "Ga110–H287": 1.74}, "broken_bonds_angstrom": {"N91–Ga110": 2.86}}]}}, "run_times": ["r²SCAN relaxation in our DFT code, 27 runs (285 to 286 atoms): 55 to 366 s each on 16 vCPUs (AMD EPYC, Intel Xeon).", "search of the defect's forms with the learned potential PET-MAD, 7 runs (285 to 286 atoms): 261 to 850 s each on 16 vCPUs (AMD EPYC, Intel Xeon).", "r²SCAN single point with a search for lower states in our DFT code, 4 runs (285 to 286 atoms): 111 to 347 s each on 16 vCPUs (AMD EPYC, Intel Xeon).", "r²SCAN rough single points on the proposed forms in our DFT code, 22 runs (285 to 286 atoms): 54 to 339 s each on 16 vCPUs (AMD EPYC, AMD EPYC 9755, Intel Xeon, Intel Xeon 6975P-C, Intel Xeon Platinum 8124M, Intel Xeon Platinum 8375C).", "r²SCAN relaxation in our DFT code, 35 runs (285 to 286 atoms): 11 to 33 s each on one H100.", "relaxations with a learned potential, and not DFT, 19 runs (285 to 286 atoms): 5 to 29 s each on one shared H100.", "r²SCAN single point with a search for lower states in our DFT code, 5 runs (285 to 286 atoms): 15 to 21 s each on one H100.", "HSE06 relaxation in our DFT code, 5 runs (285 to 286 atoms): 204 to 664 s each on 16 vCPUs (AMD EPYC, Intel Xeon).", "HSE06 single point with a search for lower states in our DFT code (285 atoms): 36 s on one H200.", "HSE06 relaxation in our DFT code, 9 runs (285 to 286 atoms): 16 to 29 s each on one H100.", "HSE06 single point with a search for lower states in our DFT code, 5 runs (285 to 286 atoms): 36 to 62 s each on one H100.", "HISS single point with a search for lower states in our DFT code, 4 runs (285 to 286 atoms): 53 to 73 s each on one H100.", "HISS single point with a search for lower states in our DFT code (285 atoms): 59 s on one H200.", "TASK single point with a search for lower states in our DFT code, 4 runs (285 to 286 atoms): 13 to 20 s each on one H100.", "TASK single point with a search for lower states in our DFT code (285 atoms): 141 s on 16 vCPUs (AMD EPYC).", "r²SCAN displacements of hydrogen in our DFT code (286 atoms): 713 s on 16 vCPUs (AMD EPYC 9755).", "HSE06 relaxation in our DFT code, 2 runs (286 atoms): 295 to 306 s each on 32 vCPUs (AMD EPYC).", "HSE06 single point with a search for lower states in our DFT code, 2 runs (286 atoms): 2,241 to 2,743 s each on 32 vCPUs (Intel Xeon)."]}